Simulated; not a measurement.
{"formula": "Nd4S3Br6", "space_group": "C2/c", "property": "relaxed structure and formation energy", "method": {"name": "r²SCAN+rVV10", "program": "our DFT code", "known_error": "On compounds with a large volume per atom in our tests, it missed measured formation enthalpies by 0.06 eV per atom and volumes by 1.7% on average. Its competing phases and elements may have used any of our builds. Put on one zero, their energies agreed within 0.13 meV per atom in nine of ten, but about one magnetic run in fifty ended in another state."}, "notes": ["A learned potential took the relaxation's first steps, and DFT finished it. No distortion of lower symmetry was looked for, except any that an order of spins or orbitals brings, so the crystal may be unstable against one.", "The hull is built from a list of measured and predicted phases of these elements, in the same method. Most of those were relaxed by a learned potential and then loosely by DFT, which in a few left the potential's cell as it was.", "A label such as Nd1 counts that element's sites, in the structure's order.", "Our list of phases has no other structure of this formula, so none was compared.", "Nd is calculated as trivalent, with its 4f electrons held in the core, so their moment and levels are left out. Its PAW file is pslibrary's, regenerated with an added f projector that was set by agreement with VASP.", "Holding 4f in the core leaves false steps in formation energy from one lanthanide to the next. The energy above the hull mostly cancels these steps. A frozen 4f shell overstates the lanthanides' contraction. In our r²SCAN tests against measured cells, insulators' volumes were typically 2% too large with Pr or Nd and 1 to 2% too small with Dy to Tm, against 0.5% too large with Y, La or Lu.", "The gap in r²SCAN+rVV10 is usually too narrow, but the 4f levels that are left out, above all Pr's and Tb's, can really lie inside a wide gap, and make the real one narrower still."], "values": {"formation_energy_eV_per_atom": -2.278, "energy_above_hull_meV_per_atom": 1, "band_gap_eV": 3.15, "gap_is_direct": true, "least_direct_gap_eV": 3.15, "density_g_per_cm3": 5.32, "volume_Å3_per_atom": 27.66, "magnetic_order_without_4f_moments": "none", "dimensions_of_bonding": 3, "is_polar": false, "nearest_neighbours_Å": {"Nd–S": 2.78, "Nd–Br": 2.97}, "neighbours": {"Nd1": "4 S at 2.80 to 2.87 Å and 4 Br at 3.00 to 3.49 Å [1 more Br at 4.09 Å]", "Nd2": "2 S at 2.78 and 2.80 Å and 6 Br (5 at 2.97 to 3.15 and 1 at 3.77 Å) [1 more Br at 4.25 Å]", "S1 and S2": "4 Nd at 2.78 to 2.87 Å", "Br1": "4 Nd (2 at 3.00 to 3.01 and 2 at 3.49 to 3.77 Å, the nearest two 134° apart)", "Br2": "3 Nd (1 at 2.97, 1 at 2.98 and 1 at 3.28 Å)", "Br3": "3 Nd (1 at 2.97, 1 at 3.03 and 1 at 3.15 Å)"}, "lowest_mixture_of_other_formulas": [{"formula": "Nd3S2Br5", "space_group": "Pnma", "share_of_atoms": 0.769, "formation_energy_eV_per_atom": -2.266, "structure_is_from": "the Materials Project"}, {"formula": "NdSBr", "space_group": "P2_1/c", "share_of_atoms": 0.231, "formation_energy_eV_per_atom": -2.32, "structure_is_from": "the Materials Project"}], "energy_above_that_mixture_meV_per_atom": 1}, "measured": ["Measured at an unlisted temperature: a = 29.346 Å, b = 6.837 Å, c = 7.156 Å and β = 94.65° (Rysanek et al., Acta Crystallographica B 36, 2930, 1980; COD 2107146). The relaxed volume is 0.5% larger. In the measured cell, the relaxed fractional coordinates put every atom within 0.05 Å of its measured place.", "Measured: density 5.35 g/cm³ (single crystal, measured density).", "Measured: volume 27.52 Å³/atom (diffraction)."], "structure": {"cell": {"a": 29.376, "b": 6.849, "c": 7.172, "beta": 94.68}, "sites": [["Nd", "8f", 0.057, 0.1917, 0.4836], ["Nd", "8f", 0.1714, 0.1939, 0.0946], ["S", "4e", 0, 0.9452, 0.25], ["S", "8f", 0.1166, 0.0545, 0.7901], ["Br", "8f", 0.0517, 0.3908, 0.1081], ["Br", "8f", 0.156, 0.4045, 0.4469], ["Br", "8f", 0.2355, 0.0855, 0.8118]], "relaxed_in": "r²SCAN+rVV10", "before_relaxation": {"source": "a measured one from the Crystallography Open Database", "space_group": "C2/c", "cell": {"a": 29.346, "b": 6.837, "c": 7.156, "beta": 94.65}, "sites": [["Nd", "8f", 0.0572, 0.1904, 0.4838], ["Nd", "8f", 0.1715, 0.1945, 0.0943], ["S", "4e", 0, 0.9517, 0.25], ["S", "8f", 0.116, 0.0522, 0.7914], ["Br", "8f", 0.0518, 0.3919, 0.1098], ["Br", "8f", 0.1564, 0.4042, 0.4458], ["Br", "8f", 0.2356, 0.0831, 0.8137]]}}, "notes_on_the_results": {"notes": ["Through its 4 S and 4 Br, Nd1 shares faces with 2 Nd, edges with 6 Nd, and corners with 5 Nd. Through its 2 S and 6 Br, Nd2 shares a face with 1 Nd, edges with 5 Nd, and corners with 6 Nd.", "The formation energy is relative to double hcp Nd, orthorhombic S₈ and solid Br₂.", "The relaxed crystal is itself among the listed phases, one from the Materials Project, and the Materials Project or the COD lists a sample in its space group.", "No moments survive from a start with parallel spins.", "The band gap is direct, at the zone-boundary point k = (0.5, 0.5, 0). The valence bands are as high at a point near k = (0.08, 0.42, 0), to within 0.01 eV. Here k is in the reciprocal axes of the conventional cell."]}, "run_times": {"relaxation_and_ground_state": ["The learned potential PET-OMat, first guess at the structure, which DFT may not use (26 atoms): 9 s on 4 vCPUs (AMD EPYC).", "Our DFT code, r²SCAN+rVV10 single point, 2 runs (26 atoms): 14 s (20 k-points, spin-polarised) and 16 s (60 k-points) on 16 vCPUs (AMD EPYC).", "Our DFT code, r²SCAN+rVV10 relaxation (26 atoms, 20 k-points, 7 steps): 22 s on 16 vCPUs (AMD EPYC).", "Our DFT code, r²SCAN+rVV10 single point with band energies, 4 runs (26 atoms, 20 k-points): from 11 s (bands at 20 k-points) to 24 s (bands at 40 k-points) on 16 vCPUs (AMD EPYC), summing to 60 s.", "Together these used 30 vCPU-minutes."]}}